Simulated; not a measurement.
{"formula": "Cr4Rh7Pt", "space_group": "P-1", "property": "electric field gradients and quadrupole couplings", "method": {"name": "r²SCAN", "program": "dft", "known_error": "These runs use the DFT code's usual PAW data, as the ground state did."}, "notes": ["The gradients are for atoms at rest. Vzz is the tensor's principal value of largest size. A coupling is the size of eQVzz/h, for the isotope's tabulated quadrupole moment Q (Stone, IAEA, INDC(NDS)-0833, 2021). A site's number counts its element's sites in the structure's order.", "Spin–orbit coupling is left out, which can move the gradients at and beside Pt. In our tests it moved some heavy elements' by next to nothing, and Bi's in Bi₂Se₃ by over half.", "We haven't compared a gradient at Pt with measurement, so the known error doesn't cover it.", "The gradients are those of the magnetic state, whose order, uneven filling of the orbitals or slight distortion can give a site a gradient or an asymmetry that the structure's symmetry forbids. Where it makes a site's atoms differ, the largest is given. An NQR line leaves out the hyperfine field of that order, which would split it.", "The remaining notes are on the crystal's structure and ground state.", "r²SCAN puts the magnetic metals Cr, Fe and Co too low in energy beside many of their compounds, so one that has been made can seem unstable, most of all where that element is among its competing phases.", "r²SCAN can give a metal moments that are too large, or that the real one lacks, and can choose the wrong order.", "r²SCAN's large moments on Cr made several metals' volumes over 5% too large in our tests."], "caution": "Some of these results are doubtful; see the notes after them.", "values": {"sites": {"Cr1": {"Vzz_1e21_V_per_m2": 0.7, "asymmetry": 0.85, "isotope": "53Cr", "quadrupole_coupling_size_MHz": 2.53, "highest_NQR_line_MHz": 1.41}, "Cr2": {"Vzz_1e21_V_per_m2": 1.22, "asymmetry": 0.35, "isotope": "53Cr", "quadrupole_coupling_size_MHz": 4.42, "highest_NQR_line_MHz": 2.25}, "Rh1": {"Vzz_1e21_V_per_m2": 1.48, "asymmetry": 0.96}, "Rh2": {"Vzz_1e21_V_per_m2": -2.03, "asymmetry": 0.5}, "Rh3": {"Vzz_1e21_V_per_m2": 2.26, "asymmetry": 0.77}, "Rh4": {"Vzz_1e21_V_per_m2": 1.45, "asymmetry": 0.4}, "Pt": {"Vzz_1e21_V_per_m2": 4.19, "asymmetry": 0.69, "Vzz_axis": "towards a neighbouring Cr"}}}, "structure": {"cell": {"a": 4.682, "b": 5.356, "c": 7.097, "alpha": 79.04, "beta": 71.04, "gamma": 89.83}, "sites": [["Cr", "2i", 0.1715, 0.9193, 0.3334], ["Cr", "2i", 0.3327, 0.3366, 0.6653], ["Rh", "1a", 0, 0, 0], ["Rh", "2i", 0.1656, 0.4126, 0.3409], ["Rh", "2i", 0.3338, 0.8383, 0.6593], ["Rh", "2i", 0.5007, 0.2477, 0.9968], ["Pt", "1c", 0, 0.5, 0]], "relaxed_in": "r²SCAN", "starting_structure": "a calculated one from the Alexandria database"}, "ground_state": {"method": "r²SCAN", "program": "dft", "energy_above_hull_meV_per_atom": 83, "magnetic_order": "antiferromagnetic"}, "notes_on_the_results": {"notes": ["At Pt, a coarser mesh of k-points changes the gradient by 8%.", "By Löwdin's projections in the DFT code, Pt's d orbitals hold 8.88 electrons, and dxy + dx²−y² − (dxz + dyz)/2 − dz² is −0.06, with z along the axis of Vzz. These counts move charge from anions to cations, so they compare only between sites with like neighbours, and to about 0.03 electron. A positive imbalance makes Vzz more positive, but uneven p orbitals, which aren't counted, often outweigh it.", "The gradient at Pt is what is left of large parts that cancel.", "At Cr1, Cr2, Rh1, Rh2, Rh3 and Rh4, a coarser mesh of k-points may change the gradient by up to a quarter, or by 0.04 × 10²¹ V/m² where it is small.", "Where the asymmetry is near 1, Vzz's sign and axis say little."]}, "run_times": {"this_property": ["r²SCAN single point with electric field gradients (12 atoms, 1,152 k-points, spin-polarised): 11 min on 16 vCPUs (Intel Xeon).", "r²SCAN single point with electric field gradients on a coarser k-mesh as a check (12 atoms, 540 k-points, spin-polarised): 4.1 min on 16 vCPUs (Intel Xeon).", "r²SCAN single point (12 atoms, 540 k-points, spin-polarised): 1.8 min on 16 vCPUs (AMD EPYC).", "Together these used 4.5 vCPU-hours."]}}